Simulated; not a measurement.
{"formula": "ScMg4Pt5", "space_group": "P4/mmm", "property": "Bader charges", "method": {"name": "r²SCAN, with Bader's analysis of the density", "program": "our DFT code", "known_error": "In our tests on over 100 crystals, our DFT code's and VASP's mean charges of an element differed by 0.01 e in the median, and by about 0.3 e at most, in perchlorates, where our DFT code's match a calculation with all the electrons."}, "notes": ["Sites are numbered by element in the order of the structure's list, and are given only where an element's atoms differ by 0.05 e or more.", "A Bader charge is not an oxidation state: in a salt it's usually smaller, and in an alloy it also counts how the atoms share the space.", "Our own script averages the atoms' charges, and gives any maximum of the density on a bond between two like atoms of a non-metal or metalloid to those atoms.", "Electrons between the atoms, as in an electride, count as an atom's unless the density has a maximum there.", "The values leave out spin–orbit coupling."], "values": {"mean_charges_e": {"Sc": 1.68, "Mg": 1.63, "Pt": -1.64}, "charges_of_unlike_sites_e": {"Pt1": -1.64, "Pt2": -1.6, "Pt3": -1.67}, "mean_basin_volumes_Å3": {"Sc": 9.5, "Mg": 5.2, "Pt": 25.9}}, "structure": {"cell": {"a": 3.269, "c": 14.944}, "sites": [["Sc", "1a", 0, 0, 0], ["Mg", "2g", 0, 0, 0.2064], ["Mg", "2g", 0, 0, 0.4018], ["Pt", "1d", 0.5, 0.5, 0.5], ["Pt", "2h", 0.5, 0.5, 0.1031], ["Pt", "2h", 0.5, 0.5, 0.3021]], "relaxed_in": "r²SCAN", "starting_structure": "a calculated one from the Alexandria database"}, "ground_state": {"method": "r²SCAN", "program": "our DFT code", "energy_above_hull_meV_per_atom": 15, "magnetic_order": "none"}, "run_times": {"this_property": ["Our DFT code, r²SCAN single point with Bader charges (10 atoms, 576 k-points): 20 s on 4 vCPUs (AMD EPYC)."]}}